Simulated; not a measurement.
{"formula": "Rb2ThSnTe4", "space_group": "P2/m", "property": "Mössbauer parameters", "of": {"nucleus": "119Sn"}, "method": {"name": "r²SCAN+rVV10", "program": "dft", "known_error": "In our tests its isomer shifts missed 27 measured ones by 0.12 mm/s on average, and its splittings were typically a quarter off, and too large for tin(II)."}, "notes": ["The parameters are for atoms at rest. Velocities are for the γ ray of 23.87 keV. The splitting has the sign of eQVzz, for the excited level's tabulated quadrupole moment Q of −132 mb (Stone, IAEA, INDC(NDS)-0833, 2021).", "The isomer shift is against CaSnO₃ or SnO₂, from the density at the nucleus by a straight line that is fitted to the measured shifts of 27 sites. How well it ranks similar crystals hasn't been tested.", "Spin–orbit coupling is left out, which can move the gradients at and beside Th, Sn and Te. In our tests it moved some heavy elements' by next to nothing, and Bi's in Bi₂Se₃ by over half.", "The remaining notes are on the crystal's structure and ground state.", "Without spin–orbit coupling, a narrow gap in r²SCAN+rVV10 of a compound of Sb, Te, Hg or Tl can be too wide as well as too narrow."], "structure": {"cell": {"a": 8.081, "b": 4.626, "c": 8.73, "beta": 107.28}, "sites": [["Rb", "1a", 0, 0, 0], ["Rb", "1e", 0.5, 0.5, 0], ["Th", "1f", 0, 0.5, 0.5], ["Sn", "1g", 0.5, 0, 0.5], ["Te", "2m", 0.231, 0, 0.7045], ["Te", "2n", 0.257, 0.5, 0.2965]], "relaxed_in": "r²SCAN+rVV10", "starting_structure": "a calculated one from the Alexandria database"}, "values": {"sites": {"Sn": {"isomer_shift_mm_per_s": 3.73, "quadrupole_splitting_mm_per_s": -0.29, "Vzz_1e21_V_per_m2": 3.48, "asymmetry": 0.01, "Vzz_axis": "at 16° to its shortest bond (to Te)"}}}, "ground_state": {"method": "r²SCAN+rVV10", "program": "dft", "energy_above_hull_meV_per_atom": 6, "magnetic_order": "none"}, "notes_on_the_results": {"notes": ["By Löwdin's projections, Sn's valence shell holds 1.92 s and 1.83 p electrons, of which the p orbital along the axis of Vzz holds 0.58 electrons, and the two across it 0.63 each on average. These counts move charge from anions to cations, so they compare only between sites with like neighbours, and to about 0.03 electron. In our tests an imbalance of under 0.2 electron followed the gradient poorly. In a few test crystals an s electron was worth about +3.6 mm/s of shift, and a p electron −0.4."]}, "run_times": {"this_property": ["r²SCAN+rVV10 single point with electric field gradients (8 atoms, 120 k-points): 40 s on 4 vCPUs (Intel Xeon).", "r²SCAN+rVV10 single point (8 atoms, 120 k-points): 48 s on 4 vCPUs (Intel Xeon).", "Together these used 5.9 vCPU-minutes."]}}